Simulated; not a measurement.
{"material": "amorphous SiO₂/largely crystalline HfO₂ with an oxide layer of 50% Eu and 50% Lu, at 10.9×10¹⁴ cations/cm²", "family": "thinner and thicker dipole layers between amorphous silica and largely crystalline hafnia", "design": {"dopant": "Eu", "codopant": "Lu", "share": 50, "cations": 12}, "added_cations_1e14_per_cm2": {"Eu": 5.44, "Lu": 5.44}, "method": "Learned potentials made this structure. NEP89 quenched the two films, and PET-MAD relaxed them, and then, with every mass set to 25 u, melted the middle of the stack at 5000 K, held it at 3200 K for 4.5 ps, cooled it to 1400 K in 9 ps and then to 100 K, and relaxed it. r²SCAN in VASP at 420 eV (PAW, Γ point, dipole correction) then relaxed it for up to 12 steps, towards 0.12 eV/Å. Atoms tagged 0 stayed where the potentials put them, and those tagged 2 moved as one body. A threshold shift is the vacuum step of a blank, which is the same stack with a layer of HfO₂, less this stack's. The learned potential is poor for open 4f shells, so it melted Y in place of Eu, and only the DFT relaxation tells the two apart. There Eu is trivalent, with its 4f electrons held in the core, so their levels are left out of the gap. Our DFT code has no PAW file of Eu, Gd or Yb with 4f in the core, so VASP calculated these cells. The undoped ones are our DFT code's. The blank's layer has as many cations as this one. What HSE06 adds to the blank is taken from a blank with eight. No cell was tested for whether bonds still join the silica to the hafnia.", "check_against_measurements": "At this dose the method failed its check. With La, Al and Y, mean shifts from the blank were 0.37 V off, where predicting no shift gives 0.29, though the three came out in the measured order. From the stack with no layer, which wasn't the check's zero, they were 0.20 V off. The measured values were interpolated or scaled from other doses, and the other elements and quantities are unchecked at this one. No measured shift was compared for Eu. No measured shift was compared for Lu.", "limits": "There is no silicon channel, gate metal or fixed charge, and the layer was put at the interface by hand. The potentials have no explicit long-range electrostatics. PET-MAD's energies favour large dipoles more than r²SCAN's do, so it probably exaggerates differences between layers. The slab's free faces can set its gap. The melt's height is fixed by an assumed volume for each oxide, which the added thickness mostly repeats.", "note": "This is one small glass. Its step scatters from glass to glass by 0.6 to 1.2 V, depending on the layer, so only the mean of many is a prediction. A state's shares are of its weight inside VASP's PAW spheres, and another division would give other shares.", "zero_of_the_shifts": "The blank only adds HfO₂ to HfO₂, which should shift nothing, yet its vacuum step lies 0.41 ± 0.05 V from that of the stack with no layer, for an unknown cause. So the zero of these shifts is unsure by about that much, and those from the blank were mostly more negative than the measured ones.", "threshold_shift_of_all_cells_V": {"mean": -0.545, "standard_error": 0.083, "cells": 128, "mean_from_the_stack_with_no_layer": -0.135}, "r2SCAN": {"vacuum_step_hafnia_less_silica_eV": -2.291, "slab_gap_eV": 3.826, "highest_filled_state_shares": {"O": 0.91, "Si": 0.0, "Hf": 0.01, "Eu": 0.04, "Lu": 0.04}, "lowest_empty_state_shares": {"O": 0.14, "Si": 0.0, "Hf": 0.85, "Eu": 0.0, "Lu": 0.01}, "threshold_shift_V": 0.853, "largest_force_left_eV_per_angstrom": 0.119, "dopants": {"Eu": {"effective_coordination_number": 5.43, "oxygen_bond_angstrom": 2.302, "share_of_its_oxygens_on_Si": 0.48, "share_of_its_oxygens_on_Hf": 0.48}, "Lu": {"effective_coordination_number": 5.44, "oxygen_bond_angstrom": 2.196, "share_of_its_oxygens_on_Si": 0.31, "share_of_its_oxygens_on_Hf": 0.62}}, "Si_O_Si_bridges": 40, "oxygens_on_one_Si": 16, "O_O_bonds": 0}, "structure_from_the_learned_potentials": {"cell_angstrom": [10.5, 10.5, 31.0], "elements": "O Si Si O O Si Si O O Si O O O O O O Si Si O O O O O Si O O O O O Si O O Si Si Si O O O O O Si O Si O O Si O Si O O O O O O Si Si Si O Si O Si O O O O O Si Si Si O O O O O Hf O O O O O Hf O Hf O Hf O O O O Hf O O O O O Hf O Hf Hf O Hf O O Hf Hf O O O O Hf O O Hf O O Hf Hf O Hf Hf O Hf Hf O O O Hf O O O O Hf O Hf O O Hf Hf O O O O O O O Eu O O Lu Eu O O O Lu Eu O O O Eu O O Lu O Lu O Lu O Lu Eu O O O Eu O", "tags": "100010010110110111110011000011111010011100101100100110011100101100100111222212212121221211222221122221211212112212211212111111212112211222111111111111111111111111111111111111", "positions_angstrom": [[4.704, 0.585, 14.157], [0.858, 0.258, 6.758], [0.683, 7.931, 6.41], [0.767, 7.976, 8.04], [3.097, 4.58, 13.073], [5.648, 7.048, 6.664], [1.409, 3.101, 6.823], [6.895, 6.961, 12.121], [6.904, 7.275, 5.612], [6.828, 3.853, 14.858], [4.914, 6.345, 13.729], [8.52, 2.298, 8.285], [0.076, 6.643, 15.347], [7.511, 5.0, 15.787], [2.857, 6.079, 8.13], [0.677, 8.804, 17.012], [3.364, 5.914, 14.015], [6.012, 5.71, 12.668], [0.498, 5.225, 9.219], [2.919, 8.529, 15.326], [10.346, 3.455, 6.565], [1.143, 9.414, 5.876], [6.914, 4.538, 13.341], [4.842, 10.093, 12.866], [4.306, 6.373, 6.008], [8.108, 4.556, 7.064], [7.948, 8.412, 7.697], [8.141, 2.042, 5.812], [8.482, 0.374, 16.706], [8.051, 2.786, 9.739], [1.847, 2.494, 15.545], [2.818, 4.536, 10.334], [7.424, 8.381, 12.753], [8.178, 8.204, 6.076], [8.309, 10.15, 10.329], [1.36, 10.481, 8.281], [1.685, 6.778, 5.882], [3.8, 2.574, 11.81], [6.899, 9.532, 9.693], [4.733, 0.167, 11.409], [8.206, 0.493, 6.366], [6.148, 6.028, 7.813], [0.666, 2.279, 14.337], [6.993, 0.261, 7.461], [8.527, 8.028, 13.886], [2.282, 8.564, 13.862], [1.627, 2.932, 8.41], [8.802, 3.104, 6.889], [1.792, 9.2, 10.437], [5.395, 8.51, 7.394], [6.852, 3.969, 9.315], [10.064, 1.14, 14.911], [8.193, 9.445, 11.803], [9.749, 0.4, 6.88], [2.838, 5.842, 6.536], [3.749, 4.148, 11.586], [9.653, 5.267, 10.175], [9.975, 6.059, 11.499], [6.639, 9.308, 8.129], [1.596, 1.596, 6.19], [8.926, 1.766, 15.983], [2.412, 4.269, 6.25], [9.76, 9.701, 9.683], [8.003, 1.306, 10.486], [9.667, 7.594, 5.886], [8.064, 9.692, 5.371], [1.993, 4.728, 8.986], [0.899, 9.18, 9.131], [7.376, 5.182, 8.381], [8.489, 5.971, 9.263], [9.172, 3.714, 10.473], [5.114, 5.021, 11.489], [4.562, 6.541, 23.818], [4.232, 8.291, 25.629], [3.084, 10.041, 25.203], [7.041, 4.791, 25.582], [3.111, 1.027, 21.887], [9.485, 8.294, 25.626], [7.084, 10.045, 23.623], [0.729, 8.945, 13.734], [0.42, 1.292, 24.096], [5.951, 0.591, 17.281], [5.676, 4.791, 24.104], [3.149, 8.604, 21.469], [3.086, 3.041, 25.2], [1.789, 4.797, 25.579], [3.406, 10.495, 19.649], [7.09, 6.535, 23.621], [5.835, 2.677, 19.611], [4.535, 10.165, 21.405], [4.56, 3.041, 23.81], [4.558, 10.044, 23.818], [9.811, 6.545, 23.813], [1.787, 1.292, 25.569], [9.484, 4.797, 25.629], [1.681, 2.828, 17.584], [5.819, 8.493, 21.961], [8.34, 6.542, 25.206], [5.675, 1.294, 24.107], [9.482, 1.287, 25.624], [8.338, 3.042, 25.211], [0.573, 1.285, 21.861], [1.834, 3.045, 23.616], [7.186, 6.767, 21.394], [9.809, 8.111, 20.329], [7.09, 3.042, 23.625], [7.766, 2.509, 15.102], [9.81, 3.046, 23.82], [1.062, 4.746, 17.506], [4.687, 1.284, 18.604], [9.804, 10.042, 23.808], [7.043, 8.291, 25.575], [7.286, 9.671, 18.02], [1.834, 10.039, 23.616], [1.839, 6.541, 23.616], [1.986, 2.925, 21.541], [2.051, 6.638, 21.433], [4.229, 1.296, 25.628], [1.895, 9.873, 18.115], [3.086, 6.54, 25.204], [0.804, 1.092, 18.064], [1.683, 10.076, 21.527], [7.452, 10.074, 21.428], [1.045, 4.822, 21.859], [8.975, 6.241, 20.769], [8.29, 8.314, 17.007], [0.425, 4.796, 24.102], [3.695, 3.669, 21.266], [1.791, 8.294, 25.573], [3.309, 0.538, 17.122], [0.612, 8.269, 21.977], [8.338, 10.041, 25.205], [7.04, 1.296, 25.584], [4.701, 4.38, 19.729], [3.653, 6.142, 20.408], [4.231, 4.787, 25.623], [0.424, 8.295, 24.098], [5.672, 8.293, 24.104], [5.298, 3.475, 15.102], [5.89, 1.066, 22.029], [6.229, 4.943, 21.343], [3.573, 3.048, 18.368], [8.494, 1.165, 21.528], [0.87, 6.834, 19.829], [9.677, 2.802, 16.966], [4.635, 9.733, 15.996], [2.295, 6.992, 13.313], [8.5, 8.428, 21.848], [10.39, 6.962, 13.281], [7.148, 6.458, 17.41], [3.009, 5.653, 15.52], [6.9, 7.57, 19.593], [2.975, 8.118, 18.065], [7.213, 2.889, 21.29], [9.676, 9.181, 15.564], [1.087, 2.996, 19.72], [8.823, 3.213, 19.992], [8.633, 9.821, 19.605], [2.595, 0.554, 11.337], [10.426, 3.692, 14.243], [5.95, 10.222, 19.833], [1.756, 6.824, 16.78], [6.049, 9.101, 13.349], [9.724, 4.798, 16.072], [9.042, 5.704, 17.935], [4.665, 7.634, 19.162], [1.584, 1.64, 13.145], [9.918, 1.423, 19.849], [10.174, 4.842, 19.506], [3.27, 9.425, 12.897], [5.727, 8.437, 17.368], [0.686, 9.702, 19.841], [3.65, 2.539, 14.177], [5.269, 5.734, 18.371]]}, "structure_after_r2SCAN": {"cell_angstrom": [10.5, 10.5, 31.0], "elements": "O Si Si O O Si Si O O Si O O O O O O Si Si O O O O O Si O O O O O Si O O Si Si Si O O O O O Si O Si O O Si O Si O O O O O O Si Si Si O Si O Si O O O O O Si Si Si O O O O O Hf O O O O O Hf O Hf O Hf O O O O Hf O O O O O Hf O Hf Hf O Hf O O Hf Hf O O O O Hf O O Hf O O Hf Hf O Hf Hf O Hf Hf O O O Hf O O O O Hf O Hf O O Hf Hf O O O O O O O Eu O O Lu Eu O O O Lu Eu O O O Eu O O Lu O Lu O Lu O Lu Eu O O O Eu O", "tags": "100010010110110111110011000011111010011100101100100110011100101100100111222212212121221211222221122221211212112212211212111111212112211222111111111111111111111111111111111111", "positions_angstrom": [[4.793, 0.459, 14.205], [0.858, 0.258, 6.758], [0.683, 7.931, 6.41], [0.767, 7.976, 8.04], [3.223, 4.517, 13.026], [5.648, 7.048, 6.664], [1.409, 3.101, 6.823], [6.994, 6.914, 12.038], [6.904, 7.275, 5.612], [7.017, 3.852, 14.781], [5.021, 6.294, 13.669], [8.52, 2.298, 8.285], [0.219, 6.656, 15.356], [7.732, 5.016, 15.661], [2.857, 6.079, 8.13], [0.763, 8.769, 17.075], [3.468, 5.861, 13.947], [6.109, 5.67, 12.588], [0.527, 5.217, 9.246], [2.845, 8.424, 15.262], [10.346, 3.455, 6.565], [1.143, 9.414, 5.876], [7.023, 4.494, 13.249], [4.952, 9.995, 12.892], [4.306, 6.373, 6.008], [8.108, 4.556, 7.064], [7.948, 8.412, 7.697], [8.141, 2.042, 5.812], [8.571, 0.438, 16.738], [8.051, 2.784, 9.74], [1.972, 2.479, 15.559], [2.881, 4.484, 10.304], [7.519, 8.313, 12.716], [8.178, 8.204, 6.076], [8.322, 10.152, 10.326], [1.36, 10.481, 8.281], [1.685, 6.778, 5.882], [3.95, 2.533, 11.761], [6.909, 9.528, 9.692], [4.866, 0.111, 11.449], [8.206, 0.493, 6.366], [6.148, 6.028, 7.813], [0.808, 2.301, 14.334], [6.993, 0.261, 7.461], [8.631, 7.932, 13.833], [2.331, 8.467, 13.747], [1.627, 2.932, 8.41], [8.802, 3.104, 6.889], [1.826, 9.158, 10.414], [5.395, 8.51, 7.394], [6.852, 3.969, 9.315], [10.216, 1.154, 14.932], [8.231, 9.436, 11.796], [9.749, 0.4, 6.88], [2.838, 5.842, 6.536], [3.853, 4.102, 11.523], [9.664, 5.258, 10.164], [9.978, 6.039, 11.499], [6.639, 9.308, 8.129], [1.596, 1.596, 6.19], [9.073, 1.789, 15.986], [2.412, 4.269, 6.25], [9.773, 9.702, 9.679], [8.01, 1.303, 10.484], [9.667, 7.594, 5.886], [8.064, 9.692, 5.371], [2.015, 4.713, 8.982], [0.899, 9.18, 9.131], [7.376, 5.182, 8.381], [8.498, 5.965, 9.258], [9.18, 3.709, 10.463], [5.204, 4.994, 11.417], [4.612, 6.53, 23.797], [4.282, 8.28, 25.608], [3.134, 10.03, 25.182], [7.091, 4.78, 25.561], [3.161, 1.028, 21.969], [9.535, 8.283, 25.605], [7.134, 10.034, 23.602], [0.788, 8.854, 13.578], [0.47, 1.28, 24.075], [5.967, 0.57, 17.306], [5.727, 4.78, 24.083], [3.198, 8.595, 21.445], [3.137, 3.03, 25.179], [1.839, 4.786, 25.558], [3.351, 10.572, 19.731], [7.14, 6.524, 23.6], [5.868, 2.66, 19.621], [4.56, 10.17, 21.426], [4.61, 3.03, 23.789], [4.608, 10.033, 23.797], [9.861, 6.534, 23.792], [1.837, 1.28, 25.548], [9.534, 4.786, 25.608], [1.729, 2.794, 17.578], [5.87, 8.487, 21.964], [8.39, 6.531, 25.185], [5.725, 1.282, 24.086], [9.532, 1.276, 25.603], [8.388, 3.031, 25.19], [0.619, 1.277, 21.856], [1.884, 3.034, 23.595], [7.258, 6.731, 21.41], [9.85, 8.108, 20.342], [7.14, 3.031, 23.604], [7.949, 2.518, 15.053], [9.86, 3.034, 23.8], [1.204, 4.747, 17.49], [4.717, 1.27, 18.626], [9.854, 10.03, 23.787], [7.093, 8.28, 25.554], [7.367, 9.705, 17.964], [1.884, 10.028, 23.595], [1.889, 6.53, 23.595], [2.05, 2.908, 21.539], [2.108, 6.653, 21.42], [4.279, 1.285, 25.608], [1.917, 9.891, 18.176], [3.136, 6.529, 25.183], [0.815, 1.064, 18.052], [1.731, 10.08, 21.526], [7.474, 10.039, 21.4], [1.127, 4.815, 21.838], [9.054, 6.248, 20.8], [8.346, 8.359, 16.946], [0.475, 4.784, 24.081], [3.743, 3.658, 21.248], [1.841, 8.282, 25.552], [3.314, 0.577, 17.191], [0.666, 8.279, 21.979], [8.388, 10.03, 25.184], [7.09, 1.285, 25.563], [4.716, 4.352, 19.692], [3.68, 6.132, 20.373], [4.281, 4.776, 25.602], [0.474, 8.284, 24.077], [5.722, 8.282, 24.083], [5.501, 3.486, 15.105], [5.941, 1.048, 22.017], [6.29, 4.916, 21.402], [3.624, 3.047, 18.382], [8.513, 1.131, 21.485], [0.948, 6.895, 19.828], [9.839, 2.843, 16.956], [4.562, 9.595, 16.087], [2.386, 6.899, 13.206], [8.547, 8.428, 21.848], [10.461, 6.856, 13.266], [7.199, 6.433, 17.33], [3.117, 5.656, 15.466], [6.94, 7.514, 19.64], [3.187, 8.246, 17.944], [7.243, 2.864, 21.273], [9.807, 9.177, 15.514], [1.154, 2.924, 19.718], [8.852, 3.177, 19.99], [8.642, 9.788, 19.59], [2.694, 0.537, 11.293], [10.582, 3.728, 14.258], [5.911, 10.171, 19.827], [1.894, 6.852, 16.727], [6.15, 8.99, 13.357], [9.89, 4.83, 16.073], [9.144, 5.724, 17.898], [4.764, 7.623, 19.185], [1.696, 1.64, 13.141], [9.963, 1.408, 19.87], [10.263, 4.825, 19.507], [3.384, 9.332, 12.876], [5.85, 8.41, 17.417], [0.696, 9.714, 19.868], [3.83, 2.488, 14.19], [5.312, 5.727, 18.389]]}, "run_times": ["melt and quench of 2 cells with the learned potential PET-MAD, 64 runs (174 atoms): 2,977 to 5,186 s each on 4 vCPUs (AMD EPYC, Intel Xeon).", "r²SCAN relaxation in VASP, 128 runs (174 atoms): 2,202 to 7,858 s each on 16 vCPUs (AMD EPYC, Intel Xeon).", "HSE06 single point in VASP, 4 runs (174 atoms): 1,638 to 2,605 s each on 16 vCPUs (AMD EPYC, Intel Xeon)."]}